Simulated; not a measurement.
{"fragment": "SiC", "formula": "SiC", "face": "Ir(211)", "about": "Part of a survey of atoms and small clusters of C, B, Si and P, some with N or O, which a precursor or co-reactant might leave in the thermal atomic layer deposition of Ir on itself. The slab was cut from the crystal at rev-vdW-DF2's lattice (a = 3.859 Å), and is 8.5 Å thick, with its lowest 50% of atoms held. It has (111) terraces three atoms wide, between (100) steps. In rev-vdW-DF2's tests of this slab with Cl, CO and an adatom, a finer k-mesh than the energies' moved an energy of adsorption by up to 0.008 eV (0.4%), a wider cell (where the site was the same) by 0.009 eV (0.5%), and more held layers by 0.02 eV (1.2%), where the percentages are of those energies' mean size.", "method": "Plane-wave PAW DFT. rev-vdW-DF2 made the structures and vibrations, from starts that learned potentials proposed, and r²SCAN+rVV10, optB88-vdW and RPBE are single points on those structures. optB88-vdW is close kin to rev-vdW-DF2, so their agreement shows little, and RPBE has no dispersion, so it binds large fragments too weakly. A star marks what is adsorbed. Each fragment is alone in its cell on a clean face, where a film that grows is crowded and rough. Energies are electronic, with no zero-point energy unless they say so. The slab is Ir72, with its lowest 36 atoms held, in a cell of 1.09 nm² by 22.5 Å, with a dipole correction. Its k-mesh is 2×2 shifted for structures and 3×3 shifted for energies, which are extrapolated from a Gaussian smearing of 0.2 eV. Each energy had a search for lower electronic states. rev-vdW-DF2's also tested for a magnet, and the other methods have spin only where it found one. Free molecules and solids were relaxed in rev-vdW-DF2 too, in cells and meshes of their own, and each method has one cutoff for them and the slab. Atoms count as bonded within 1.22 times the sum of their covalent radii plus 0.1 Å, and hollows of different stacking aren't told apart. Wavenumbers are with the slab held still, so by the reduced mass the stretch of a bond to one of its atoms is too low, by up to about half where that atom is much the lighter.", "search": "The learned potential PET-MAD relaxed 40 starts, which were made by docking it at random sites. It then tried 16 changes to the lowest. Another learned potential relaxed 48 more starts. DFT relaxed 3 of the proposed structures.", "known_errors": ["Against 9 binding energies of H, O and small molecules on Ru, Rh and Ir, derived from measurements, the mean absolute error was 0.33 eV (29% of the mean size) in rev-vdW-DF2, 0.49 (43%) in r²SCAN+rVV10, 0.33 (29%) in optB88-vdW and 0.29 (25%) in RPBE. In rev-vdW-DF2, all of them were too strong. RPBE's error is mostly that of NH₃ and two alkanes, which it binds too weakly or not at all. In rev-vdW-DF2, 7 differences between them of over 0.2 eV (0.61 on average) were 25% off, and 100% had the right sign. So rev-vdW-DF2 missed our pass mark (0.2 eV and 25%, with differences under 50% off and 85% right in sign). Trends between faces are barely tested. No measured case had a halogen, a precursor or a large ligand, or was on Mo or a compound.", "No measured case had B, Si, P, a bare cluster or a C–C scission, and the error in an energy of formation grows with each atom.", "A random 75 early fragments were searched again, about three times as hard and from another seed. In rev-vdW-DF2 that found a state over 0.1 eV lower (3% of a mean formation energy) in 6 of them, by at most 0.8 eV. The larger ones among them had had about 50 to 65 starts on PET-MAD, where later ones have 112."], "first_starts_that_became_something_else_on_PET-MAD": {"C* + Si*": 4}, "formation_energy_eV": {"reaction": "CH4(g) + SiH4(g) → SiC* + 4 H2(g)", "rev-vdW-DF2": -0.33, "r²SCAN+rVV10": -0.42, "optB88-vdW": -0.05, "RPBE": 0.4, "range": "0.82 eV, 273% of their mean size (0.37 eV without RPBE)", "signs": "differ, but only by RPBE's"}, "in_rev-vdW-DF2": {"bonded": "C to 3 Ir; Si to 5 Ir", "bonds_to_the_slab_Å": {"C1–Ir(s)": [1.99, 2.01, 2.1], "Si2–Ir(s)": [2.42, 2.47, 2.5, 2.52, 3.0]}, "own_bonds_Å": {"C1–Si2": 1.97}, "bader_charge_e": 0.3, "bader_charges_e": {"C1": -0.89, "Si2": 1.19}, "work_function_eV": {"clean": 5.53, "with_it": 5.46}, "d_band_centre_of_the_bonded_atoms_when_clean_eV": -2.13, "largest_move_of_a_slab_atom_Å": 0.16, "wavenumbers_cm-1": "213 264 287 428 532 587", "poses_and_their_eV_above_it_on_the_structures_mesh": [["C to 3 Ir; Si to 5 Ir", 0.0], ["C to 2 Ir; Si to 5 Ir", 0.04], ["C to 3 Ir; Si to 2 Ir", 0.11]], "structure_Å": "C1 0.00 0.00 0.29; Si2 -1.88 -0.49 0.66; Ir(s) -0.65 -1.01 -1.43; Ir(s) -0.32 1.73 -0.63; Ir(s) 1.81 -0.13 -0.57; Ir(s) -2.78 0.79 -1.32; Ir(s) -4.24 -1.03 0.05; Ir(s) -2.12 -2.81 0.02"}, "run_times": ["a search for a fragment's poses with the learned potential PET-MAD (74 atoms): 104 s on 16 vCPUs (AMD EPYC).", "relaxations with a learned potential, and not DFT (74 atoms): 6 s on one shared H100.", "rev-vdW-DF2 relaxation of a slab, 4 runs (72 to 74 atoms): 37 to 206 s each on 16 vCPUs (AMD EPYC, Intel Xeon).", "rev-vdW-DF2 single point on a slab, with a search for lower electronic states, 4 runs (72 to 74 atoms): 26 to 293 s each on 16 vCPUs (AMD EPYC).", "r²SCAN+rVV10 single point on a slab, with a search for lower electronic states, 2 runs (72 to 74 atoms): 149 to 165 s each on 16 vCPUs (AMD EPYC).", "optB88-vdW single point on a slab, with a search for lower electronic states, 2 runs (72 to 74 atoms): 40 to 61 s each on 16 vCPUs (AMD EPYC).", "RPBE single point on a slab, with a search for lower electronic states, 2 runs (72 to 74 atoms): 47 to 107 s each on 16 vCPUs (AMD EPYC, Intel Xeon).", "rev-vdW-DF2 force constants of an adsorbate by finite differences in the DFT code (74 atoms): 170 s on 16 vCPUs (AMD EPYC)."]}